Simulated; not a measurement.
{"formula": "Nb5GaSn2", "space_group": "I4/mcm", "property": "relaxed structure and formation energy", "method": {"name": "r²SCAN", "program": "dft", "known_error": "On alloys and other crystals with few anions or none in our tests, it missed measured formation enthalpies by 0.05 eV per atom and volumes by 1.5% on average."}, "notes": ["A learned potential took the relaxation's first steps, and DFT finished it. No distortion of lower symmetry was looked for, except any that an order of spins or orbitals brings, so the crystal may be unstable against one.", "The values with spin–orbit coupling rest on a further run, with no atom moved. All the others leave it out.", "The hull is built from a list of measured and predicted phases of these elements, in the same method. Most of those were relaxed by a learned potential and then loosely by DFT, which in a few left the potential's cell as it was.", "In our tests the cohesive energies of 22 transition metals missed by 0.4 eV per atom on average, and a compound carries its elements' errors in proportion.", "The states at the Fermi level are averaged over about 0.1 eV.", "A label such as Nb1 counts that element's sites, in the structure's order.", "The formation energy is relative to bcc Nb, α-Ga and grey Sn.", "Our list of phases has no other structure of this formula, so none was compared.", "r²SCAN puts grey tin, the reference for Sn, about 0.1 eV per atom too far below white tin, the metal (against the real difference in Mehl et al., arXiv:2010.07168). So a metal's formation energy can be about 0.1 eV too high for each Sn atom, as our fit to measured intermetallics also finds, with a wide scatter. That changes its energy above the hull only where elemental Sn is a competing phase."], "values": {"formation_energy_eV_per_atom": -0.309, "energy_above_hull_meV_per_atom": 0, "cohesive_energy_eV_per_atom": 5.5, "band_gap_eV": 0.0, "states_at_fermi_level_per_eV_per_atom": 0.55, "unenhanced_sommerfeld_coefficient_mJ_per_K2_per_mol_of_atoms": 1.3, "density_g_per_cm3": 8.73, "volume_Å3_per_atom": 18.35, "magnetic_order": "none", "formation_energy_with_spin_orbit_eV_per_atom": -0.312, "band_gap_with_spin_orbit_eV": 0.0, "states_at_fermi_level_with_spin_orbit_per_eV_per_atom": 0.54, "dimensions_of_bonding": 3, "is_polar": false, "nearest_neighbours_Å": {"Ga–Ga": 2.58, "Nb–Nb": 2.58, "Nb–Ga": 2.76, "Nb–Sn": 2.83}, "neighbours": {"Nb1": "10 Nb (2 at 2.58 and 8 at 3.37 Å) and 4 Sn at 2.85 Å", "Nb2": "2 Ga at 2.76 Å, 4 Sn (2 at 2.83 and 2 at 3.04 Å) and 9 Nb at 2.99 to 3.45 Å", "Ga": "2 Ga at 2.58 Å and 8 Nb at 2.76 Å", "Sn": "10 Nb (4 at 2.83, 2 at 2.85 and 4 at 3.04 Å)"}, "shortest_distances_of_other_pairs_Å": {"Sn–Sn": 3.56}, "lowest_mixture_of_other_formulas": [{"formula": "Nb10Ga3Sn3", "space_group": "Fmm2", "share_of_atoms": 0.667, "formation_energy_eV_per_atom": -0.333, "structure_is_by_analogy": true}, {"formula": "Nb6Sn5", "space_group": "Immm", "share_of_atoms": 0.204, "formation_energy_eV_per_atom": -0.183, "structure_is_from": "the Materials Project"}, {"formula": "Nb3Sn", "space_group": "Pm-3n", "share_of_atoms": 0.13, "formation_energy_eV_per_atom": -0.226, "structure_is_from": "the Materials Project"}], "energy_above_that_mixture_meV_per_atom": -20}, "measured": ["Measured at an unlisted temperature: a = 10.586 Å and c = 5.177 Å (Acta Crystallographica C 45, 349, 1989; COD 2020043). The relaxed volume is 1.2% larger. In the measured cell, the relaxed fractional coordinates put every atom within 0.04 Å of its measured place.", "The measured superconducting critical temperature is 1.75 K, on a single crystal (Ye et al., Journal of Crystal Growth, 1990).", "Measured: volume 18.13 Å³/atom (diffraction)."], "structure": {"cell": {"a": 10.675, "c": 5.154}, "sites": [["Nb", "4b", 0, 0.5, 0.25], ["Nb", "16k", 0.0711, 0.217, 0], ["Ga", "4a", 0, 0, 0.25], ["Sn", "8h", 0.1685, 0.6685, 0]], "relaxed_in": "r²SCAN", "before_relaxation": {"source": "a measured one from the Crystallography Open Database", "space_group": "I4/mcm", "cell": {"a": 10.586, "c": 5.177}, "sites": [["Nb", "4b", 0, 0.5, 0.25], ["Nb", "16k", 0.0724, 0.2204, 0], ["Ga", "4a", 0, 0, 0.25], ["Sn", "8h", 0.168, 0.668, 0]]}}, "notes_on_the_results": {"notes": ["The relaxed crystal is itself among the listed phases, one from the Materials Project, and the Materials Project or the COD lists a sample in its space group.", "No lower state came from starting with parallel spins."]}, "run_times": {"relaxation_and_ground_state": ["r²SCAN single point, 3 runs (16 atoms): from 17 s (160 k-points, light settings) to 34 s (45 k-points, spin-polarised) on 4 vCPUs (AMD EPYC), summing to 83 s.", "r²SCAN single point, 2 runs (16 atoms, 160 k-points, spin-polarised, light settings): 10 to 22 s each on 16 vCPUs (AMD EPYC).", "r²SCAN relaxation (16 atoms, 160 k-points, 5 steps): 36 s on 16 vCPUs (AMD EPYC).", "r²SCAN single point with band energies (16 atoms, 160 k-points, bands at 82 k-points): 11 s on 16 vCPUs (AMD EPYC).", "r²SCAN single point with density of states (16 atoms, 81 k-points, 648-point k-mesh for the density of states): 12 s on 16 vCPUs (AMD EPYC).", "r²SCAN+SOC single point with density of states (16 atoms, 81 k-points, 648-point k-mesh for the density of states): 2.5 min on 16 vCPUs (AMD EPYC).", "Together these used 70 vCPU-minutes."]}}